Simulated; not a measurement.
{"formula": "NaLiBeF4", "space_group": "Pnma", "property": "band gap", "method": {"name": "HSE06, without phonons or spin–orbit coupling, but for the values that name the coupling", "program": "dft"}, "values": {"band_gap_eV": 9.97, "gap_type": "direct", "valence_top_at": "Γ", "conduction_bottom_at": "Γ", "least_direct_gap_eV": 9.97, "band_gap_with_spin_orbit_eV": 9.97}, "structure": {"cell": {"a": 10.69, "b": 6.13, "c": 4.594}, "sites": [["Na", "4c", 0.2265, 0.25, 0.4682], ["Li", "4a", 0, 0, 0], ["Be", "4c", 0.4216, 0.25, 0.9], ["F", "4c", 0.0535, 0.25, 0.7496], ["F", "4c", 0.4241, 0.25, 0.2329], ["F", "8d", 0.1443, 0.5464, 0.2681]], "relaxed_in": "r²SCAN", "starting_structure": "a calculated one from the Materials Project"}, "ground_state": {"method": "r²SCAN", "program": "dft", "energy_above_hull_meV_per_atom": 0, "band_gap_eV": 8.56, "magnetic_order": "none"}, "notes_on_the_results": {"notes": ["Spin–orbit coupling doesn't change the gap in r²SCAN on this structure, and so is taken not to change HSE06's."], "on_the_method": {"known_error": "In our tests on 19 halides to which it gave over 6 eV, HSE06 was 2 eV narrower than the measured gap on average."}}, "run_times": {"this_property": ["HSE06 single point with band energies (28 atoms, 16 k-points, bands at 4 k-points): 23 s on 16 vCPUs (AMD EPYC).", "r²SCAN+SOC single point with band energies (28 atoms, 36 k-points, with a search for the band edges over many further k-points): 11 s on 16 vCPUs (AMD EPYC).", "Together these used 9.1 vCPU-minutes.", "Of these, the runs added for a study of the band edges with spin–orbit coupling (methods run: r²SCAN+SOC) used 2.9 vCPU-minutes.", "A calculation may also rest on runs that weren't added for it."]}}